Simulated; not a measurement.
{"series": "Core levels after adsorption of the hydrides of group 15 on bare TiN(100)", "what_changes": "the element", "about": "These values are gathered from the members' own records, and the series may have further members that aren't given here. A pair of members is compared in the methods that have both. The methods disagree on it if two put it in opposite orders, each by more than any stated margin, and it's otherwise too close to tell if one is within that margin. Signs are counted likewise. A percentage is null where the mean size is within the margin. Agreement between methods doesn't show that they're right.", "quantities": [{"quantity": "shift of the named atom's line from the free molecule's, in eV", "methods_and_checks": ["Plane-wave PAW DFT in VASP 6.6.1, as the difference of total energies with and without a core hole, corrected on a surface for the hole's periodic images. Each functional takes the same structure, which r²SCAN+rVV10 in our DFT code relaxed, mostly from a learned potential's proposal. Each element's binding energies are tied to one measured line, so the functionals' agreement on their size shows little, and it's their changes between members that test them. The runs have a frozen core, and on our test molecules r²SCAN's 2p shifts of Al, Si, P and S were on average 6 to 7% larger than all-electron PySCF's, by up to 0.6 eV, and some metals' were off by as large a share or more. A small shift whose initial- and final-state parts nearly cancel can be off by a larger one. A member with unlike atoms of an element gives the sort that its note names. Unless the quantity names an element, that atom can be of another element from one member to the next, as the one that binds comes first. Outside metals each face has its own zero, its vacuum level, so a change of binding energy between faces includes that of their potentials, and spectra wouldn't show it as it stands. Members can differ in their site and coverage, and their own records have the known errors."], "members": [{"member": "NH3", "note": "1s of N in NH3, bonded to 3 H, and to Ti of the surface; counted from free NH3's N bonded to 3 H; its sort is unchecked against measurements", "r²SCAN": -2.01, "RPBE": -2.23, "PBEsol": -1.93}, {"member": "PH3", "note": "2p3/2 of P in PH3, bonded to 3 H, and to Ti of the surface; counted from free PH3's P bonded to 3 H; its sort is unchecked against measurements", "r²SCAN": -2.51, "RPBE": -2.73, "PBEsol": -2.45}, {"member": "AsH3", "note": "3d5/2 of As in AsH3, bonded to 3 H, and to Ti of the surface; counted from free AsH3's As bonded to 3 H; its sort is unchecked against measurements", "r²SCAN": -2.48, "RPBE": -2.69, "PBEsol": -2.43}], "agreement": {"margin": 0.1, "all methods": {"on_each_member's_sign": {"agree": 3, "disagree": 0}, "on_each_pair's_order": {"agree": 2, "disagree": 0, "too_close_to_tell": 1}}, "RPBE against r²SCAN": {"on_each_member's_sign": {"agree": 3, "disagree": 0}, "on_each_pair's_order": {"agree": 2, "disagree": 0, "too_close_to_tell": 1}, "mean_difference": -0.217, "mean_absolute_difference_as_percent_of_the_mean_size": 9.3, "mean_absolute_difference_in_changes_between_members_as_percent_of_their_mean_size": 2.0}, "PBEsol against r²SCAN": {"on_each_member's_sign": {"agree": 3, "disagree": 0}, "on_each_pair's_order": {"agree": 2, "disagree": 0, "too_close_to_tell": 1}, "mean_difference": 0.0633, "mean_absolute_difference_as_percent_of_the_mean_size": 2.7, "mean_absolute_difference_in_changes_between_members_as_percent_of_their_mean_size": 6.0}}}, {"quantity": "shift from the substrate's own line, of a surface atom that the species has changed, in eV", "methods_and_checks": ["Plane-wave PAW DFT in VASP 6.6.1, as the difference of total energies with and without a core hole, corrected on a surface for the hole's periodic images. Each functional takes the same structure, which r²SCAN+rVV10 in our DFT code relaxed, mostly from a learned potential's proposal. Each element's binding energies are tied to one measured line, so the functionals' agreement on their size shows little, and it's their changes between members that test them. The runs have a frozen core, and on our test molecules r²SCAN's 2p shifts of Al, Si, P and S were on average 6 to 7% larger than all-electron PySCF's, by up to 0.6 eV, and some metals' were off by as large a share or more. A small shift whose initial- and final-state parts nearly cancel can be off by a larger one. A member with unlike atoms of an element gives the sort that its note names. Unless the quantity names an element, that atom can be of another element from one member to the next, as the one that binds comes first. Outside metals each face has its own zero, its vacuum level, so a change of binding energy between faces includes that of their potentials, and spectra wouldn't show it as it stands. Members can differ in their site and coverage, and their own records have the known errors."], "members": [{"member": "NH3", "note": "2p3/2 of surface Ti bonded to 5 N, and to N of the species; its sort is unchecked against measurements", "r²SCAN": 0.15, "RPBE": 0.12, "PBEsol": 0.11}, {"member": "PH3", "note": "2p3/2 of surface Ti bonded to 5 N, and to P of the species; its sort is unchecked against measurements", "r²SCAN": 0.01, "RPBE": -0.01, "PBEsol": -0.01}, {"member": "AsH3", "note": "2p3/2 of surface Ti bonded to 5 N, and to As of the species; its sort is unchecked against measurements", "r²SCAN": 0.03, "RPBE": 0.01, "PBEsol": 0.01}], "agreement": {"margin": 0.1, "all methods": {"on_each_member's_sign": {"agree": 1, "disagree": 0, "too_close_to_tell": 2}, "on_each_pair's_order": {"agree": 1, "disagree": 0, "too_close_to_tell": 2}}, "RPBE against r²SCAN": {"on_each_member's_sign": {"agree": 1, "disagree": 0, "too_close_to_tell": 2}, "on_each_pair's_order": {"agree": 2, "disagree": 0, "too_close_to_tell": 1}, "mean_difference": -0.0233, "mean_absolute_difference_as_percent_of_the_mean_size": null, "mean_absolute_difference_in_changes_between_members_as_percent_of_their_mean_size": null}, "PBEsol against r²SCAN": {"on_each_member's_sign": {"agree": 1, "disagree": 0, "too_close_to_tell": 2}, "on_each_pair's_order": {"agree": 1, "disagree": 0, "too_close_to_tell": 2}, "mean_difference": -0.0267, "mean_absolute_difference_as_percent_of_the_mean_size": null, "mean_absolute_difference_in_changes_between_members_as_percent_of_their_mean_size": null}}}]}